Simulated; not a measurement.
{"formula": "Y6In2N", "space_group": "Fm-3m", "property": "surface energy and work function", "of": {"face": "(1 1 0)", "termination": "2 Y, with Y2In2N at 1.68 Å beneath it as cut"}, "method": {"name": "r²SCAN on a slab", "program": "dft", "known_error": "In our r²SCAN tests on four faces of Fe and Ni, work functions were 0.25 to 1.0 eV too low, and Fe's mean surface energy matched measurement; other magnets' are untested."}, "notes": ["The slab was started in the crystal's magnetic order, and no other was tried at the face.", "The surface stress is rough: in our test on one face of a metal, it went from 0.8 to 1.9 N/m with the mesh and the thickness.", "The cut parts a slightly buckled plane of atoms, and a face that ends in the whole plane can have very different values.", "The cut breaks 18.0 Y–In (3.44 Å) and 18.0 Y–Y (3.52 Å) bonds per nm², for the two new faces together.", "The slab is bare and stoichiometric. A learned potential (PET-OMat) chose its cut and starting positions, from which r²SCAN relaxed it. A reconstruction may have been missed, and no other thickness was tried."], "caution": "The crystal's structure or ground state is in some doubt; see the notes after the results.", "structure": {"cell": {"a": 9.72}, "sites": [["Y", "24e", 0.244, 0, 0], ["In", "8c", 0.25, 0.25, 0.25], ["N", "4a", 0, 0, 0]], "relaxed_in": "r²SCAN", "starting_structure": "a calculated one from the Alexandria database", "slab": {"atoms": 27, "thickness_A": 10.3, "surface_cell": {"a": 6.87, "b": 9.72, "gamma": 90.0}}}, "values": {"surface_energy_J_per_m2": 1.2, "work_function_eV": 3.18, "tensile_surface_stress_averaged_over_directions_N_per_m": 1.0, "outer_atoms_move_out_from_slab_middle_A": {"Y": -0.04}}, "ground_state": {"method": "r²SCAN", "program": "dft", "energy_above_hull_meV_per_atom": 61, "magnetic_order": "ferromagnetic", "kind_of_order_is_decided_in_this_method": false}, "notes_on_the_results": {"notes": ["Another cut of this face gives 1.18 J/m².", "The remaining notes are on the crystal's structure and ground state.", "The magnetic order is undecided, since a rougher run with opposed spins, which are slight within the atomic spheres, ended near or below parallel spins and wasn't followed up. DFT often gives a metal weak moments that the real one lacks, so this one's may not be real."]}, "run_times": {"this_property": ["The learned potential PET-OMat, first guess at the structure, which DFT may not use (9 atoms): 11 s on 4 vCPUs (AMD EPYC).", "The learned potential PET-OMat, screening and relaxations of candidate slabs, 3 runs (at most 96 atoms): from 24 s (1 face) to 70 s (7 faces) on 16 vCPUs, summing to 2.2 min.", "r²SCAN relaxation in a fixed cell, 3 runs (spin-polarised, cell with vacuum): from 42 s (18 atoms, 36 k-points, 5 steps) to 3.2 min (27 atoms, 24 k-points, 6 steps) on 16 vCPUs (AMD EPYC), summing to 6.0 min.", "r²SCAN single point, 3 runs (spin-polarised, cell with vacuum): from 28 s (18 atoms, 64 k-points) to 2.8 min (27 atoms, 48 k-points) on 16 vCPUs (AMD EPYC), summing to 5.5 min.", "r²SCAN single point, 3 runs (9 atoms, spin-polarised): from 1.9 min (768 k-points) to 6.0 min (896 k-points) on 4 vCPUs, summing to 12 min.", "r²SCAN single point, 4 runs (spin-polarised): from 73 s (9 atoms, 896 k-points) to 2.2 min (27 atoms, 64 k-points, cell with vacuum) on 16 vCPUs (AMD EPYC), summing to 6.9 min.", "r²SCAN relaxation in a fixed cell (27 atoms, 36 k-points, spin-polarised, cell with vacuum, 5 steps): 2.3 min on 16 vCPUs (AMD EPYC).", "Together these used 7.0 vCPU-hours.", "These runs were for 4 cuts of its faces together."]}}